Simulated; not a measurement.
{"formula": "Ag2InS3", "space_group": "Cc", "property": "Bader charges", "method": {"name": "r²SCAN, with Bader's analysis of the density", "program": "our DFT code", "known_error": "In our tests on over 100 crystals, our DFT code's and VASP's mean charges of an element differed by 0.01 e in the median, and by about 0.3 e at most, in perchlorates, where our DFT code's match a calculation with all the electrons."}, "notes": ["Sites are numbered by element in the order of the structure's list, and are given only where an element's atoms differ by 0.05 e or more.", "A Bader charge is not an oxidation state: in a salt it's usually smaller, and in an alloy it also counts how the atoms share the space.", "Our own script averages the atoms' charges, and gives any maximum of the density on a bond between two like atoms of a non-metal or metalloid to those atoms.", "Electrons between the atoms, as in an electride, count as an atom's unless the density has a maximum there."], "structure": {"cell": {"a": 7.056, "b": 12.339, "c": 6.973, "beta": 108.89}, "sites": [["Ag", "4a", 0, 0.0836, 0], ["Ag", "4a", 0.0159, 0.2502, 0.5027], ["In", "4a", 0.0205, 0.415, 0.0116], ["S", "4a", 0.3881, 0.0804, 0.133], ["S", "4a", 0.3893, 0.2487, 0.627], ["S", "4a", 0.3894, 0.4155, 0.1262]], "relaxed_in": "r²SCAN", "starting_structure": "a calculated one from the Open Quantum Materials Database"}, "values": {"mean_charges_e": {"Ag": 0.48, "In": 1.33, "S": -0.76}, "charges_of_unlike_sites_e": {"S1": -0.85, "S2": -0.72, "S3": -0.72}, "mean_basin_volumes_Å3": {"Ag": 21.6, "In": 19.1, "S": 27.1}}, "ground_state": {"method": "r²SCAN", "program": "our DFT code", "energy_above_hull_meV_per_atom": 78, "magnetic_order": "none"}, "run_times": {"this_property": ["Our DFT code, r²SCAN single point with Bader charges (12 atoms, 288 k-points): 22 s on 16 vCPUs (AMD EPYC)."]}}